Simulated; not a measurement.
{"formula": "TiMo3", "space_group": "Immm", "property": "relaxed structure and formation energy", "method": {"name": "r²SCAN", "program": "dft", "known_error": "On alloys and other crystals with few anions or none in our tests, it missed measured formation enthalpies by 0.05 eV per atom and volumes by 1.5% on average. Its competing phases and elements may have used one too. Put on one zero, their energies agreed within 0.13 meV per atom in nine of ten, but about one magnetic run in fifty ended in another state."}, "notes": ["A learned potential took the relaxation's first steps, and DFT finished it. No distortion of lower symmetry was looked for, except any that an order of spins or orbitals brings, so the crystal may be unstable against one.", "The hull is built from a list of measured and predicted phases of these elements, in the same method. Most of those were relaxed by a learned potential and then loosely by DFT, which in a few left the potential's cell as it was.", "In our tests the cohesive energies of 22 transition metals missed by 0.4 eV per atom on average, and a compound carries its elements' errors in proportion.", "The states at the Fermi level are averaged over about 0.1 eV.", "A label such as Mo1 counts that element's sites, in the structure's order.", "The formation energy is relative to ω-Ti (lower in r²SCAN than its usual form) and bcc Mo.", "The relaxed crystal is itself among the listed phases, one from the Materials Project."], "structure": {"cell": {"a": 3.159, "b": 4.413, "c": 8.959}, "sites": [["Ti", "2a", 0, 0, 0], ["Mo", "2c", 0.5, 0.5, 0], ["Mo", "4j", 0.5, 0, 0.2569]], "relaxed_in": "r²SCAN", "before_relaxation": {"source": "a calculated one from the Materials Project", "space_group": "Immm", "cell": {"a": 3.165, "b": 4.421, "c": 8.95}, "sites": [["Ti", "2a", 0, 0, 0], ["Mo", "2c", 0.5, 0.5, 0], ["Mo", "4j", 0.5, 0, 0.2566]]}}, "values": {"formation_energy_eV_per_atom": -0.134, "energy_above_hull_meV_per_atom": 7, "cohesive_energy_eV_per_atom": 5.53, "band_gap_eV": 0.0, "states_at_fermi_level_per_eV_per_atom": 0.63, "unenhanced_sommerfeld_coefficient_mJ_per_K2_per_mol_of_atoms": 1.49, "density_g_per_cm3": 8.93, "volume_Å3_per_atom": 15.61, "magnetic_order": "none", "dimensions_of_bonding": 3, "is_polar": false, "nearest_neighbours_Å": {"Mo–Mo": 2.69, "Ti–Mo": 2.71}, "neighbours": {"Ti": "12 Mo (4 at 2.71, 4 at 2.79 and 4 at 3.10 Å) and 2 Ti at 3.16 Å", "Mo1": "10 Mo (4 at 2.69, 2 at 3.16 and 4 at 3.19 Å) and 4 Ti at 2.71 Å", "Mo2": "10 Mo (6 at 2.69 to 2.72 and 4 at 3.16 to 3.19 Å) and 4 Ti (2 at 2.79 and 2 at 3.10 Å)"}, "lowest_mixture_of_other_formulas": [{"formula": "TiMo4", "space_group": "R-3m", "share_of_atoms": 0.625, "formation_energy_eV_per_atom": -0.137, "structure_is_from": "OQMD"}, {"formula": "TiMo2", "space_group": "I4/mmm", "share_of_atoms": 0.375, "formation_energy_eV_per_atom": -0.147, "structure_is_from": "OQMD"}], "energy_above_that_mixture_meV_per_atom": 7}, "notes_on_the_results": {"notes": ["Another structure of this formula, one built by analogy with a form of TiV₂Mo, in space group P2_1/m, lies 3 meV per atom below the crystal, which counts as a tie, and has nearly the same volume.", "No lower state came from starting with parallel or opposed spins."]}, "run_times": {"relaxation_and_ground_state": ["The learned potential PET-MAD, first guess at the structure, which DFT may not use (4 atoms): 16 s on 4 vCPUs (AMD EPYC).", "r²SCAN single point, 11 runs: from 5 s (4 atoms, 480 k-points, spin-polarised, light settings) to 24 s (8 atoms, 288 k-points, spin-polarised, light settings) on 4 vCPUs, summing to 2.1 min.", "r²SCAN relaxation (4 atoms, 576 k-points, 7 steps): 13 s on 4 vCPUs (AMD EPYC).", "r²SCAN relaxation (4 atoms, 3,456 k-points, 5 steps): 14 s on 16 vCPUs (AMD EPYC).", "r²SCAN single point with band energies (4 atoms, 800 k-points, bands at 520 k-points): 11 s on 4 vCPUs (AMD EPYC).", "Together these used 15 vCPU-minutes."]}}